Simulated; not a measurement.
{"reaction": "CrCp2 → CrCp + Cp", "what": "Loss of Cp from bis(cyclopentadienyl)chromium as a radical, in the gas", "ligands": {"Cp": "cyclopentadienyl"}, "about": "Each species is calculated as one uncharged molecule in vacuum, in its lowest form found, whatever its form in a real solid, liquid or vapour. Molecules are chosen to fill series, and some have never been made.", "series": ["Loss of Cp from MCp2 as a radical, in the gas", "Loss of X from CrX2 as a radical, in the gas"], "method": {"program": "The DFT code, in Gaussian basis sets, with all electrons and scalar relativity (X2C).", "structures": "Shapes, conformers and spins were searched with the learned potential OrbMol-v2. The lowest few of each spin were then relaxed in PBE0-D3(BJ), which also gave the harmonic vibrations. That used x2c-TZVPPall on C and H, and the energies' basis on other atoms.", "energies": "Single points on those structures, each with a search for lower electronic states, in x2c-TZVPPall (quadruple zeta from K on) with added diffuse functions, and with no counterpoise correction. Open shells are unrestricted, and so is a singlet where that lowers it. Each species has the spin that is lowest in ωB97M-V, which is the main method. ωB97M(2) is a double hybrid. Its second-order term can fail badly for a partly filled d shell, above all in the first row.", "CCSD(T)": "On restricted Hartree–Fock orbitals, in x2c-TZVPPall, plus MP2's change on going to x2c-QZVPPall with added diffuse functions. Hf to Hg instead have cc-pwCVTZ-PP and cc-pwCVQZ-PP, with core potentials. The valence is correlated, with any shells just under it, and the rest is frozen. It isn't extrapolated to a complete basis. Where CCSD(T)'s reference wasn't Hartree–Fock's lowest determinant, both runs of MP2 kept that reference, by maximum overlap. ", "thermal_terms": "An ideal gas at 1 bar, of rigid rotors with PBE0-D3(BJ)'s unscaled harmonic vibrations. The entropy of modes under about 100 cm⁻¹ is damped by Grimme's formula. Only one conformer counts, so entropies and free energies of floppy molecules are rough. All the methods share these terms, and the spin–orbit shift.", "charges_and_bond_orders": "Intrinsic charges and spin populations come from the DFT code's own form of intrinsic atomic orbitals, and bond orders are Wiberg–Mayer indices in similar orbitals.", "spin_orbit_coupling": "Only degenerate radicals' first-order lowering is counted, from their PBE0 orbitals, or for a free atom from the DFT code's built-in PBE atom."}, "check_against_measurements": "This reaction counts as unchecked, as the check had too few cases like it. On 30 measured transition metals' bond enthalpies (nearly all to F, Cl or methyl, and none of them to Zr or Hf), ωB97M-V is off by a mean of 18 kJ/mol (4.8%), and passes the marks that were set beforehand.", "check_of_the_search": "Of 139 random reactions that were searched again, with 2.5 times the effort and other random starts, 0 of 263 species and 2 of 32 saddles came out over 4 kJ/mol lower. The largest fall in a barrier was 41 kJ/mol (13%). The reaction enthalpies moved by a mean of 0.1 kJ/mol (0.04%). That leaves out 1 whose repeat hadn't ended.", "doubts": ["Some of these results are doubtful; see the notes after them."], "products_less_reactants": {"enthalpy_at_298_K_kJ_per_mol": {"ωB97M-V": 378.5, "PBE0-D3(BJ)": 368.6, "r²SCAN-D4": 396.5, "ωB97M(2)": 459.0, "CCSD(T)": 430.2}, "agreement": "The 5 values agree on its sign. They span 90 kJ/mol, or 24% of ωB97M-V's.", "its_parts_kJ_per_mol": {"ωB97M-V electronic energy": 392.0, "spin–orbit shift": 1.8, "PBE0-D3(BJ) zero-point energy": -19.9, "heating to 298 K": 4.6}, "PBE0-D3(BJ)_entropy_at_298_K_J_per_mol_K": 217, "ωB97M-V_Gibbs_energy_at_1_bar_kJ_per_mol": {"298 K": 314, "500 K": 270, "700 K": 228}, "D3(BJ)_dispersion's_part_of_PBE0's_value_kJ_per_mol": 14.0}, "the_broken_bond_in_PBE0-D3(BJ)": {"ligand": "Cp", "binds": "by 5 of its 5 possible donor atoms", "distances_Å": {"Cr–C": [2.105, 2.115, 2.164, 2.181, 2.212]}, "sum_of_those_bonds'_orders": 1.5, "ligand's_intrinsic_charge_e": -0.49, "ligand's_Bader_charge_e": -0.58, "electronic_energy_to_part_the_unrelaxed_fragments_kJ_per_mol": 433, "their_relaxation_afterwards_kJ_per_mol": {"the rest": -30, "the ligand": -20}}, "ceilings_on_the_rate": {"method": "A rough ceiling, as no path was searched: the equilibrium constant, times the rate at which the two products would rejoin if every collision of hard spheres 5 Å across did so, and at most kT/h. A barrier to rejoining, a change of spin or the need to line up makes the real rate lower, perhaps by powers of ten. It's the forward rate alone, in the high-pressure limit, so a small molecule at a reactor's pressure can be far slower, and a surface far faster. The rates aren't checked against measurements, and an error of 10 kJ/mol changes one 8-fold at 300 °C. The methods share their entropies, whose error can be tenfold too, and isn't in the spread.", "200 °C": {"log10_of_the_rate_per_s": {"PBE0-D3(BJ)": -19.6, "r²SCAN-D4": -22.7, "ωB97M(2)": -29.6, "CCSD(T)": -26.4}, "spread_across_methods_in_powers_of_ten": 10.0, "in_ωB97M-V": {"set_by": "the products' parting", "ΔH_kJ_per_mol": 378, "log10_of_the_prefactor_of_exp(−ΔH/RT)_per_s": 21.0}}, "300 °C": {"log10_of_the_rate_per_s": {"PBE0-D3(BJ)": -12.6, "r²SCAN-D4": -15.1, "ωB97M(2)": -20.8, "CCSD(T)": -18.2}, "spread_across_methods_in_powers_of_ten": 8.2, "in_ωB97M-V": {"set_by": "the products' parting", "ΔH_kJ_per_mol": 377, "log10_of_the_prefactor_of_exp(−ΔH/RT)_per_s": 20.9}}, "400 °C": {"log10_of_the_rate_per_s": {"PBE0-D3(BJ)": -7.6, "r²SCAN-D4": -9.8, "ωB97M(2)": -14.7, "CCSD(T)": -12.4}, "spread_across_methods_in_powers_of_ten": 7.0, "in_ωB97M-V": {"set_by": "the products' parting", "ΔH_kJ_per_mol": 376, "log10_of_the_prefactor_of_exp(−ΔH/RT)_per_s": 20.8}}}, "species": [{"species": "CrCp2", "name": "bis(cyclopentadienyl)chromium", "formula": "C10H10Cr", "spin": "triplet", "⟨S²⟩_in_ωB97M-V": 2.026, "spins_tried": ["singlet", "triplet", "quintet"], "electronic_energies_of_other_low_spins_over_this_one_kJ_per_mol": {"quintet": {"ωB97M-V": 19.6, "PBE0-D3(BJ)": 23.2, "r²SCAN-D4": 50.8, "ωB97M(2)": 78.4}, "broken-symmetry singlet (a mixture of spins, with ⟨S²⟩ = 0.86 in ωB97M-V)": {"ωB97M-V": 37.2, "PBE0-D3(BJ)": 45.2, "r²SCAN-D4": 51.6, "ωB97M(2)": 39.7}}, "starts_relaxed": {"by the learned potential": 102, "by DFT, until clearly higher": 3}, "in_PBE0-D3(BJ)": {"bonds_to_the_centre": [{"ligand": "Cp", "count": 2, "binds": "by 5 of its 5 possible donor atoms", "distances_Å": {"Cr–C": [2.105, 2.115, 2.164, 2.181, 2.212]}, "sum_of_those_bonds'_orders": 1.5, "ligand's_intrinsic_charge_e": -0.49}], "angles_degrees": {"Cp–Cr–Cp": [178]}, "centre's_charge_e": {"intrinsic": 0.97, "Bader": 1.15}, "centre's_intrinsic_spin_population": 2.13, "dipole_moment_D": 0.4, "highest_filled_level_eV": -4.34, "orbital_gap_eV": 3.59, "zero_point_energy_kJ_per_mol": 440.7, "entropy_at_298_K_J_per_mol_K": 397, "strongest_harmonic_infrared_bands_[cm⁻¹,km/mol]": [[219, 34], [776, 40], [817, 88], [1009, 42], [1025, 35]], "atoms_Å": "Cr 0.000 0.000 0.000; C 1.259 0.995 -1.477; C 0.480 1.925 -0.733; C -0.898 1.631 -0.980; C -0.947 0.522 -1.874; C 0.380 0.141 -2.175; H 2.336 0.932 -1.483; H 0.863 2.724 -0.118; H -1.746 2.175 -0.594; H -1.840 0.044 -2.246; H 0.671 -0.699 -2.786; C 0.240 -2.010 0.893; C -1.080 -1.539 1.073; C -1.019 -0.322 1.813; C 0.360 -0.050 2.083; C 1.127 -1.101 1.508; H 0.526 -2.884 0.328; H -1.975 -2.012 0.700; H -1.862 0.264 2.144; H 0.748 0.783 2.646; H 2.203 -1.176 1.512"}}, {"species": "CrCp", "name": "(cyclopentadienyl)chromium", "formula": "C5H5Cr", "spin": "sextet", "⟨S²⟩_in_ωB97M-V": 8.761, "spins_tried": ["doublet", "quartet", "sextet"], "starts_relaxed": {"by the learned potential": 38, "by DFT, until clearly higher": 3}, "in_PBE0-D3(BJ)": {"bonds_to_the_centre": [{"ligand": "Cp", "count": 1, "binds": "by 5 of its 5 possible donor atoms", "distances_Å": {"Cr–C": [2.287, 2.29, 2.353, 2.359, 2.396]}, "sum_of_those_bonds'_orders": 0.79, "ligand's_intrinsic_charge_e": -0.78}], "centre's_charge_e": {"intrinsic": 0.78, "Bader": 0.68}, "centre's_intrinsic_spin_population": 4.85, "dipole_moment_D": 2.87, "highest_filled_level_eV": -4.6, "orbital_gap_eV": 2.26, "zero_point_energy_kJ_per_mol": 215.5, "entropy_at_298_K_J_per_mol_K": 328, "strongest_harmonic_infrared_bands_[cm⁻¹,km/mol]": [[106, 73], [768, 42], [778, 78], [1027, 64], [1462, 33]], "atoms_Å": "Cr 0.000 0.000 0.000; C 0.329 1.592 -1.709; C -0.816 1.921 -0.943; C -0.386 2.222 0.377; C 1.023 2.078 0.419; C 1.461 1.689 -0.867; H 0.338 1.341 -2.759; H -1.830 1.980 -1.309; H -1.017 2.551 1.190; H 1.652 2.264 1.277; H 2.486 1.517 -1.162"}}, {"species": "Cp", "name": "cyclopentadienyl radical", "formula": "C5H5", "smiles": "[CH]1C=CC=C1", "spin": "doublet", "⟨S²⟩_in_ωB97M-V": 0.767}], "notes_on_the_results": {"doubts": ["ωB97M-V's reaction energy is 52 kJ/mol below CCSD(T)'s 444 (both electronic), so the main value is unsure.", "The reaction energy by ωB97M(2) lies 62 kJ/mol outside the range of ωB97M-V, PBE0-D3(BJ) and r²SCAN-D4. Either side may be wrong, as where one determinant describes a species badly.", "In ωB97M-V the quintet of CrCp2 is only 20 kJ/mol higher, which is too little to be sure of its spin.", "The DFT code warned of CrCp2 in CCSD(T) (reference not lowest), so that method's value is less sure.", "The DFT code warned of CrCp in CCSD(T) (reference not lowest), so that method's value is less sure."]}, "run_times": ["search over shapes, conformers and spins, with the learned potential OrbMol-v2, 3 runs (10 to 21 atoms): 20 to 262 s each on 4 vCPUs (AMD EPYC).", "PBE0-D3(BJ) relaxations and vibrations, in the DFT code (21 atoms): 2,406 s on 8 vCPUs (AMD EPYC).", "single points in four functionals, with PBE0's charges and bond orders, in the DFT code, 4 runs (21 atoms): 526 to 754 s each on 8 vCPUs (AMD EPYC).", "PBE0-D3(BJ) relaxation along soft imaginary modes, and vibrations, in the DFT code (21 atoms): 1,946 s on 8 vCPUs (AMD EPYC).", "PBE0-D3(BJ) relaxations and vibrations, in the DFT code, 2 runs (10 to 11 atoms): 28 to 652 s each on 4 vCPUs (AMD EPYC).", "single points in four functionals, with PBE0's charges and bond orders, in the DFT code, 2 runs (10 to 11 atoms): 54 to 422 s each on 4 vCPUs (AMD EPYC).", "PBE0-D3(BJ) relaxation along soft imaginary modes, and vibrations, in the DFT code, 2 runs (10 to 11 atoms): 106 to 442 s each on 4 vCPUs (Intel Xeon).", "CCSD(T) in a triple-zeta basis, and MP2 in a quadruple-zeta one, in the DFT code, 2 runs (21 atoms): 289 to 327 s each on one H100.", "CCSD(T) in a triple-zeta basis, and MP2 in a quadruple-zeta one, in the DFT code, 2 runs (11 atoms): 2,637 to 3,623 s each on 16 vCPUs (AMD EPYC, Intel Xeon).", "CCSD(T) in a triple-zeta basis, and MP2 in a quadruple-zeta one, in the DFT code (10 atoms): 66 s on 8 vCPUs (AMD EPYC).", "PBE0-D3(BJ) single points of the two unrelaxed fragments, in the DFT code (11 atoms): 13 s on 8 vCPUs (AMD EPYC)."]}